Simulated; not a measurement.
{"formula": "C22H14", "space_group": "P2_1", "property": "self-trapping of a carrier as a small polaron", "of": {"carrier": "hole"}, "method": {"name": "r²SCAN+rVV10 supercell at one k-point, searched from several distortions in PBEsol, with the carrier's self-interaction avoided by taking its energy from an orbital of the distorted, neutral cell and its forces from a run with a twentieth of it", "program": "VASP 6.6.1, with our DFT code for the permittivities", "known_error": "In 34 cases in oxides and halides, of which only three were free holes, it agreed with measurement on whether a carrier traps itself."}, "notes": ["A starting distortion around a single atom was calculated for C, and for no other element.", "Only a few of the crystal's bonds and sites were distorted, so a trap elsewhere isn't ruled out.", "The remaining notes are on the crystal's structure and ground state.", "In a crystal of molecules, the gap in r²SCAN+rVV10 was typically 35 to 45% narrower than by G₀W₀ in our tests."], "values": {"trapping_energy_eV": 0.0}, "structure": {"cell": {"a": 8.33, "b": 5.948, "c": 13.329, "beta": 89.36}, "sites": [["C", "2a", -0.0002, 0.0104, 0.1569], ["C", "2a", 0.0381, 1.0091, 0.2573], ["C", "2a", 0.0534, 0.8377, 0.0931], ["C", "2a", 0.1269, 1, 0.4712], ["C", "2a", 0.1291, 0.8336, 0.2991], ["C", "2a", 0.1419, 0.6631, 0.1317], ["C", "2a", 0.1702, 0.9957, 0.5698], ["C", "2a", 0.1718, 0.8265, 0.4039], ["C", "2a", 0.1796, 0.656, 0.2345], ["C", "2a", 0.2604, 0.6423, 0.4414], ["C", "2a", 0.2614, 0.817, 0.6099], ["C", "2a", 0.2682, 0.4741, 0.275], ["C", "2a", 0.2682, 0.9846, 0.783], ["C", "2a", 0.3064, 0.467, 0.374], ["C", "2a", 0.3051, 0.6372, 0.5454], ["C", "2a", 0.3082, 0.8129, 0.7141], ["C", "2a", 0.3156, 0.9729, 0.8818], ["C", "2a", 0.3959, 0.4555, 0.585], ["C", "2a", 0.3982, 0.6267, 0.7498], ["C", "2a", 0.4047, 0.7885, 0.9163], ["C", "2a", 0.4408, 0.4507, 0.6827], ["C", "2a", 0.4451, 0.6184, 0.8509], ["H", "2a", -0.0033, 0.1464, 0.3039], ["H", "2a", 0.025, 0.8423, 0.014], ["H", "2a", 0.0728, 0.6465, 0.8721], ["H", "2a", 0.0577, 0.1419, 0.4449], ["H", "2a", 0.1334, 0.1338, 0.6176], ["H", "2a", 0.1845, 0.5275, 0.0838], ["H", "2a", 0.199, 0.129, 0.7595], ["H", "2a", 0.2818, 0.1067, 0.9332], ["H", "2a", 0.3059, 0.3397, 0.2252], ["H", "2a", 0.3739, 0.3242, 0.4008], ["H", "2a", 0.4307, 0.3171, 0.5371], ["H", "2a", 0.4403, 0.7789, 0.9942], ["H", "2a", 0.4847, 0.975, 0.1249], ["H", "2a", 0.4904, 0.8101, 0.2889]], "relaxed_in": "r²SCAN+rVV10", "starting_structure": "a measured one from the Crystallography Open Database"}, "ground_state": {"method": "r²SCAN+rVV10", "program": "our DFT code", "energy_above_hull_meV_per_atom": 135, "magnetic_order": "none"}, "notes_on_the_results": {"notes": ["The supercell has 144 atoms, and its images lie 10.2 Å apart. In that cell, at one mean-value k-point, away from Γ, VASP relaxed six starting distortions with PBEsol, in which none bound the hole, and then the likeliest of them with r²SCAN+rVV10. In r²SCAN+rVV10, at that k-point, the undistorted cell's highest filled orbital is 100% on C, counting only what lies within spheres about the atoms.", "No self-trapped hole was found. From the likeliest starting structure it spread too far to count as localised in both functionals, even when the forces that it exerts on the atoms were artificially increased. So the trapping energy is given as 0. A large polaron, wider than the cell, isn't ruled out."]}, "run_times": {"this_property": ["Our DFT code, r²SCAN single point, 2 runs (72 atoms): 16 s (18 k-points) and 21 s (60 k-points) on 16 vCPUs.", "Our DFT code, r²SCAN single point with band energies, 3 runs (72 atoms, 18 k-points): from 19 s (bands at 14 k-points) to 39 s (bands at 23 k-points) on 16 vCPUs, summing to 93 s.", "Our DFT code, r²SCAN DFPT Γ-point phonons, permittivity and Born charges with their ground state (72 atoms, 24 k-points, further k-points of its own for the field's response): 4.0 min on 16 vCPUs (AMD EPYC)."]}}